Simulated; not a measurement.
{"formula": "BaLaPd4", "space_group": "F-43m", "property": "optical response and colour of a metal", "method": {"name": "r²SCAN", "program": "dft", "known_error": "In our tests on 21 metals, its reflectance near 633 nm missed the measured one by 4 percentage points in the median, but by 19 to 28 in copper, TiN and AuAl₂, and in an earlier test by 38 in VN."}, "notes": ["The spectrum is that of independent particles, without local fields or spin–orbit coupling. The free electrons' damping isn't calculated, but taken as 0.1 eV. The transitions between bands are smeared by 0.1 eV, and their lifetimes, which would smooth peaks and dips, are left out.", "A reflectance is a flat surface's at normal incidence, and the colour is that of its mirror reflection in daylight. They and ε are means over polarisations. The film is free-standing and has that mean ε, and the sunlight is AM1.5G. The sphere is far smaller than the wavelength, and a value for a range is a mean over photon energy. The dip is the lowest clear local minimum from 390 to 750 nm, and its place is only rough.", "r²SCAN misplaces the f levels of La, so the transitions from or to them are unreliable.", "The lowest plasmon is taken as the first energy at which ε₁ rises through zero with an ε₂ under 2, or under 5 if that zero is sharp. The strongest peak of energy loss can lie far higher. Over 8 eV ε₁ often grazes zero, so the plasmon can be many eV wide, and another zero could have counted. Its energy hasn't been tested against measurement."], "values": {"unscreened_plasma_energy_of_free_electrons_eV": 3.56, "lowest_plasmon_eV": 8.73, "interband_onset_eV": null, "reflectance_percent": {"450 nm": 47, "550 nm": 54, "633 nm": 48, "650 nm": 49}, "permittivity_at_633_nm": {"ε1": 5.4, "ε2": 18}, "dip_in_reflectance": {"wavelength_nm": 470, "reflectance_percent": 47}, "interband_ε2": {"0.5 eV": 21, "0.75 eV": 15, "1 eV": 30, "1.25 eV": 35, "1.5 eV": 20, "2 eV": 18, "3 eV": 17, "5 eV": 7.6}, "colour_CIELAB": {"L*": 77, "a*": -4, "b*": 4, "C*": 6}, "sunlight_absorbed_by_an_opaque_piece_percent": 47, "daylight_through_a_10_nm_film_percent": 22, "absorption_of_a_small_sphere_in_water_um2_per_um3": {"400 to 700 nm": 13, "700 to 1350 nm": 5.1}, "mean_interband_ε2_from_800_to_2500_nm": 25}, "structure": {"cell": {"a": 7.907}, "sites": [["Ba", "4a", 0, 0, 0], ["La", "4c", 0.25, 0.25, 0.25], ["Pd", "16e", 0.6246, 0.6246, 0.6246]], "relaxed_in": "r²SCAN", "starting_structure": "a calculated one from the Alexandria database"}, "ground_state": {"method": "r²SCAN", "program": "dft", "energy_above_hull_meV_per_atom": 63, "magnetic_order": "none"}, "notes_on_the_results": {"notes": ["The mean ε₁ first rises through zero at 0.69 eV, but with an ε₂ of 19 that is too damped to count as a plasmon. The lowest zero that is sharp, or has little loss, is the plasmon at 8.73 eV.", "Up to 8 eV, the mean ε₂ of the transitions between bands has a local peak of 38 at 1.2 eV. It is already over 1 at 0.3 eV, the lowest energy that is looked at, so no onset is given. A clear window, in which it stays under 1 just above the plasmon, is looked for only where the plasmon lies under 5 eV.", "The absorption of a small sphere of it in water has no strong, clear peak between 0.5 and 5 eV, but rises to 69 μm² per μm³ by 5 eV. The sphere's plasmon needs ε₁ near −3.5 and a small ε₂."]}, "run_times": {"this_property": ["r²SCAN single point with independent-particle optics (6 atoms, 8×8×8 k-mesh, 120 bands, k·p interpolation between the k-points): 42 s on 4 vCPUs (AMD EPYC)."]}}